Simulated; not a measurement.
{"formula": "MnF4", "space_group": "I4_1/a", "property": "pair of antisites", "of": {"defect": "F and Mn on each other's sites", "ends_as": "another defect, in which an exchanged atom lies far from the site that it was given", "charge": 0}, "method": {"name": "r²SCAN+U (U = 1.7 eV on Mn) supercell, relaxed in a fixed cell", "program": "dft", "known_error": "It wasn't checked against measurement; in our tests larger cells changed it by up to 0.52 eV, and may change it by more where the two atoms aren't neighbours or leave their sites."}, "notes": ["Two nearby atoms of unlike elements, from among F and Mn, were exchanged in an antiferromagnetic supercell of 120 atoms that repeats every 12.6 Å, and all atoms were relaxed in the fixed cell.", "Only the neutral defect was calculated, though in a crystal with a gap a charged one may cost less.", "An element's sites are numbered in the order in which the structure lists them.", "The remaining notes are on the crystal's structure and ground state.", "In our tests on five chlorides and bromides, the gap in r²SCAN with a U was up to 1.5 eV too narrow. We have tested no fluoride, whose gap may be several eV too narrow.", "r²SCAN+U can choose the wrong magnetic order, or give one to a crystal that really has none."], "caution": "Some of these results are doubtful; see the notes after them.", "structure": {"origin_choice": 2, "cell": {"a": 12.611, "c": 6.061}, "sites": [["Mn", "16f", 0.1203, 0.12, 0.2634], ["F", "16f", 0.0254, 0.3822, 0.2194], ["F", "16f", 0.0296, 0.3612, 0.7993], ["F", "16f", 0.1128, 0.0206, 0.4535], ["F", "16f", 0.1308, 0.017, 0.0264]], "relaxed_in": "r²SCAN+U (U = 1.7 eV on Mn)", "starting_structure": "a calculated one from the Materials Project"}, "values": {"energy_to_exchange_two_nearby_atoms_eV": 5.72}, "ground_state": {"method": "r²SCAN+U", "program": "dft", "energy_above_hull_meV_per_atom": 0, "magnetic_order": "antiferromagnetic", "kind_of_order_is_decided_in_this_method": false}, "notes_on_the_results": {"notes": ["Those differ slightly, which adds to the error of any difference between the runs, and can by itself fail a check.", "The cheapest pair that stays exchanged is F2–Mn (3.48 Å), whose exchange takes 5.72 eV.", "The exchanged Mn ends 1.3 Å and the exchanged F ends 1.7 Å from the site that it was given, so the energy is that of what the swap turns into, and not of a plain pair of antisites. The distances that shorten by 0.4 Å or more, to under 3.6 Å, are 1 F–Mn from 2.74 to 1.76 Å, 1 F–Mn from 2.52 to 1.83 Å, 1 F–Mn from 2.95 to 1.86 Å, 1 F–Mn from 2.95 to 1.98 Å, 1 F–Mn from 2.90 to 2.09 Å, 1 F–Mn from 3.28 to 2.18 Å and 25 more, which may include new bonds. In all, 4 F and 1 Mn move by 0.7 to 2.9 Å.", "The exchanged atoms' moments: Mn +3.2 μB, against +2.4 on its own site. Each is counted in a sphere whose size follows the atom's shortest bond, so part of a change can come from that. It has a net moment of 2.00 μB. The crystal's gap in r²SCAN+U is 2.56 eV, and the swap leaves 33.0 electrons in it, about 0.7 eV above the valence band (from 0.3 to 1.6 eV in this cell), and 3.0 empty states in it, about 2.1 eV above the valence band. Further empty levels lie down to about 0.2 eV under the conduction band, and further filled levels lie up to about 0.3 eV above the valence band.", "With a U, electrons can settle in several states. Those beside the swap weren't fully searched, and no start moved an electron between atoms, so a lower state may have been missed.", "A learned potential (PET-OMat) gave DFT its first guesses, and looked for other minima only for other pairs. Also relaxed: F1–Mn (1.86 Å), 0.20 eV higher; F4–Mn (3.59 Å), 0.71 eV higher. F2–Mn (1.70 Å), F4–Mn (1.94 Å), F4–Mn (1.85 Å), F1–Mn (1.94 Å), F3–Mn (1.71 Å), F2–Mn (3.77 Å), F3–Mn (3.28 Å), F2–Mn (3.72 Å), F3–Mn (3.54 Å), F4–Mn (4.01 Å) and F2–Mn (3.40 Å) don't count, since on relaxing one of the two atoms goes back to its own site, or to another site of its element, or a like atom takes the site that it left. But the exchange of F2–Mn (1.70 Å) then leaves another defect, with an atom of Mn 2.2 Å from the nearest Mn site. That takes only about 2.0 eV, on the relaxation's k-points and with no further check, so the crystal may disorder more easily than its swap suggests. A further pair was relaxed only with that potential, which puts F4–Mn (3.92 Å) higher, though it can misrank them. The relaxation kept any symmetry that the pair has, which may be all that stops its atoms from going back.", "The remaining notes are on the crystal's structure and ground state.", "The magnetic order is undecided, since the lowest states are too close to rank with confidence.", "The gap depends on the order: in r²SCAN+U and on the same k-points, another state, with a net moment of 3.0 μB per formula unit, has a gap that is 0.26 eV narrower."]}, "run_times": {"this_property": ["The learned potential PET-OMat, relaxations of a supercell with an antisite pair, 2 runs (120 atoms): 3.8 min (6 defect positions) and 5.5 min (9 defect positions) on 16 vCPUs (AMD EPYC).", "r²SCAN+U relaxation in a fixed cell, 19 runs (120 atoms, 9 k-points, spin-polarised): from 3.1 min (5 steps) to 36 min (20 steps) on 16 vCPUs, summing to 3.8 h.", "r²SCAN+U single point, 29 runs (spin-polarised): from 17 s (40 atoms, 3×3×3 k-mesh) to 8.8 min (120 atoms, 9 k-points) on 16 vCPUs, summing to 1.8 h.", "r²SCAN+U relaxation in a fixed cell (120 atoms, 9 k-points, spin-polarised, 32 steps): 4.2 h on 16 vCPUs (Intel Xeon).", "Together these used 159 vCPU-hours.", "Its runs, timed or not, include those on the perfect crystal."]}}